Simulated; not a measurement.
{"formula": "Au5InSi", "space_group": "P4/mmm", "property": "optical response and colour of a metal", "method": {"name": "r²SCAN", "program": "dft", "known_error": "In our tests on 21 metals, its reflectance near 633 nm missed the measured one by 4 percentage points in the median, but by 19 to 28 in copper, TiN and AuAl₂, and in an earlier test by 38 in VN."}, "notes": ["The spectrum is that of independent particles, without local fields or spin–orbit coupling. The free electrons' damping isn't calculated, but taken as 0.1 eV. The transitions between bands are smeared by 0.1 eV, and their lifetimes, which would smooth peaks and dips, are left out.", "A reflectance is a flat surface's at normal incidence, and the colour is that of its mirror reflection in daylight. They and ε are means over polarisations. The film is free-standing and has that mean ε, and the sunlight is AM1.5G. The sphere is far smaller than the wavelength, and a value for a range is a mean over photon energy.", "r²SCAN puts the filled d bands of Au too high, so any transitions from them begin too low, in a true metal by some tenths of an eV.", "The lowest plasmon is taken as the first energy at which ε₁ rises through zero with an ε₂ under 2, or under 5 if that zero is sharp."], "values": {"unscreened_plasma_energy_of_free_electrons_eV": 7.61, "least_unscreened_plasma_energy_over_polarisations_eV": 7.21, "polarisation_of_plasmon_and_onset": "none, as they are those of the mean ε", "lowest_plasmon_eV": null, "interband_onset_eV": null, "reflectance_percent": {"450 nm": 60, "550 nm": 71, "633 nm": 75, "650 nm": 76}, "permittivity_at_633_nm": {"ε1": -16, "ε2": 14}, "interband_ε2": {"0.5 eV": 70, "0.75 eV": 29, "1 eV": 19, "1.25 eV": 17, "1.5 eV": 19, "2 eV": 13, "3 eV": 8.6, "5 eV": 5.1}, "plasmonic_quality_−ε1/ε2_at_633_nm": 1.1, "colour_CIELAB": {"L*": 87, "a*": 0, "b*": 9, "C*": 9}, "sunlight_absorbed_by_an_opaque_piece_percent": 24, "daylight_through_a_10_nm_film_percent": 28, "width_of_hyperbolic_range_eV": 0.0, "absorption_of_a_small_sphere_in_water_um2_per_um3": {"400 to 700 nm": 20, "700 to 1350 nm": 3.2}, "mean_interband_ε2_from_800_to_2500_nm": 25}, "structure": {"cell": {"a": 4.277, "c": 6.937}, "sites": [["Au", "1a", 0, 0, 0], ["Au", "4i", 0, 0.5, 0.2933], ["In", "1c", 0.5, 0.5, 0], ["Si", "1b", 0, 0, 0.5]], "relaxed_in": "r²SCAN", "starting_structure": "a calculated one from the Alexandria database"}, "ground_state": {"method": "r²SCAN", "program": "dft", "energy_above_hull_meV_per_atom": 27, "magnetic_order": "none"}, "notes_on_the_results": {"notes": ["The free electrons' plasma energy is 7.61 eV (7.8 across c and 7.2 along c). The mean ε₁ first rises through zero at 6.20 eV, but with an ε₂ of 4.6 that is too damped to count as a plasmon. With such a loss a zero counts only if its width is under a fifth of its energy, and this one's width is more than that energy. The mean ε has no plasmon up to 22 eV.", "The mean ε₂ of the transitions between bands is already over 1 at 0.3 eV, the lowest energy that is looked at, so no onset is given.", "At 633 nm, by axis, ε is −18 + 12i across c and −12 + 19i along c. Depending on the polarisation, it reflects 78% across c and 68% along c, a contrast of 11 points by the unrounded values.", "The absorption of a small sphere of it in water has no strong, clear peak between 0.5 and 5 eV, but rises to 85 μm² per μm³ by 5 eV. The sphere's plasmon needs ε₁ near −3.5 and a small ε₂.", "From 5.90 eV to 7.14 eV, ε₁ is negative for one polarisation and positive for another. But to count as hyperbolic it has to be larger in size than ε₂ in both, and no such range is 0.05 eV wide. Within that stretch it comes nearest at 6.52 eV, where ε is −0.26 + 4.7i across c and 0.49 + 4.4i along c."]}, "run_times": {"this_property": ["r²SCAN single point with independent-particle optics (7 atoms, 490 k-points, 245-point k-mesh for the optics, 96 bands, k·p interpolation between the k-points): 40 s on 4 vCPUs (AMD EPYC)."]}}